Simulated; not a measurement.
{"formula": "GeVF4", "space_group": "Pmn2_1", "property": "magnetic ground state among collinear orders", "method": {"name": "r²SCAN+U (U = 1 eV on V)", "program": "dft", "known_error": "On oxides and halides with a U in our tests, it told rightly whether a magnet has a net moment or is an antiferromagnet in 158 of 184, missed measured ordered moments by 0.3 μB on average, and gave an order to 10 of 11 that really have none. Its competing phases and elements may have used one too. Put on one zero, their energies agreed within 0.13 meV per atom in nine of ten, but about one magnetic run in fifty ended in another state."}, "notes": ["The moments are spins alone, and a site's is that within a sphere whose radius is about 0.4 of its atom's shortest bond.", "In our tests on five chlorides and bromides, the gap in r²SCAN with a U was up to 1.5 eV too narrow. We have tested no fluoride, whose gap may be several eV too narrow."], "caution": "Some of these results are doubtful; see the notes after them.", "values": {"magnetic_order": "ferromagnetic", "kind_of_order_is_decided_in_this_method": false, "net_moment_μB_per_formula_unit": 3.0, "magnetisation_T": 0.42, "site_moments_μB": {"V": 2.22}, "list_of_orders": [{"order": "parallel spins", "energy_meV_per_magnetic_atom": 0}, {"order": "spins opposed in none of the V–V pairs at 3.87 Å, none at 5.40 Å and all at 5.58 Å", "energy_meV_per_magnetic_atom": 0.1}, {"order": "spins opposed in 1/4 of the V–V pairs at 3.87 Å, half at 5.40 Å and none at 5.58 Å", "energy_meV_per_magnetic_atom": 1.5}, {"order": "spins opposed in half of the V–V pairs at 3.87 Å, none at 5.40 Å and none at 5.58 Å", "energy_meV_per_magnetic_atom": 2.8}, {"order": "spins opposed in all of the V–V pairs at 3.87 Å, none at 5.40 Å and none at 5.58 Å", "energy_meV_per_magnetic_atom": 5.7}]}, "structure": {"cell": {"a": 5.488, "b": 5.584, "c": 5.404}, "sites": [["Ge", "2a", 0, 0.0767, 0], ["V", "2a", 0, 0.5339, 0.429], ["F", "2a", 0, 0.2733, 0.6849], ["F", "2a", 0, 0.8921, 0.3324], ["F", "4b", 0.222, 0.3295, 0.1632]], "relaxed_in": "r²SCAN+U (U = 1 eV on V)", "starting_structure": "a calculated one from the Alexandria database"}, "ground_state": {"method": "r²SCAN+U", "program": "dft", "energy_above_hull_meV_per_atom": 236}, "notes_on_the_results": {"notes": ["By their coarse meshes of k-points, the list's energies can be several meV off.", "The magnetic order is undecided, since the lowest states are too close to rank with confidence. One of them has opposed spins and no net moment, and the values are for another.", "This is the lowest state found from 12 collinear starts. The list's distances and energies, per V, are from rougher runs with fewer k-points, on the structure relaxed from parallel spins. With the full k-points, and relaxed only where that promised a gain, the best other state lies 0.1 meV per V higher. The gap depends on the order: in r²SCAN+U and on the same k-points, another state, with opposed spins and no net moment, has a gap that is 0.13 eV wider. The list leaves out further states, from +2.9 up."]}}